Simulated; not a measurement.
{"formula": "Cs3In2Cl9", "space_group": "R-3c", "property": "lattice thermal conductivity", "of": {"temperature_K": 300}, "method": {"name": "the phonons' Boltzmann equation with three-phonon, four-phonon and isotope scattering, and wave-like tunnelling between branches, on forces from r²SCAN+rVV10", "program": "The DFT code, phono3py 4.13 and FourPhonon 1.3, with our own scripts for the force constants", "known_error": "In our test of r²SCAN near 300 K on 7 crystals with such strongly damped phonons, it was typically a factor of 1.4 from the measured value, and mostly too low."}, "notes": ["The conductivity is a mean over directions, for the perfect lattice as it is at 0 K, whether or not that survives to this temperature.", "The force constants were fitted to the forces in 50 randomly displaced supercells, with Born charges found by perturbation theory with r²SCAN.", "The strongest bonds set the cubic forces' share, which says little of a loosely held atom.", "The carriers' medians are weighted by the heat that each mode carries, and that of the free path needn't be the product of the other two. These medians follow whichever modes still carry the heat, so more scattering can raise them.", "Branches are counted from the lowest at each wavevector.", "The phonons' mesh has 225 wavevectors, and a listed mode's share of the heat is that of all its equivalent wavevectors together. The modes nearest Γ also stand for the longer waves that the mesh misses, so their shares, and those of the lowest frequencies, depend on the mesh.", "Tunnelling between branches is in the conductivity, and is left out of the shares of the heat and of the medians.", "An element's sites are numbered in the order in which the structure lists them.", "Wavevectors q are in the reciprocal axes of the conventional cell.", "The remaining notes are on the crystal's structure and ground state.", "The gap of a halide in r²SCAN+rVV10 is typically 25 to 35% too narrow, by our tests."], "caution": "Some of these results are doubtful; see the notes after them.", "values": {"conductivity_W_per_m_K": 0.51, "conductivity_by_axis_W_per_m_K": {"a": 0.53, "b": 0.53, "c": 0.47}, "isotopically_pure_conductivity_W_per_m_K": 0.51, "conductivity_in_100_nm_grains_W_per_m_K": 0.45, "conductivity_by_axis_within_one_100_nm_grain_W_per_m_K": {"a": 0.46, "b": 0.46, "c": 0.43}, "frequency_below_which_heat_is_carried_in_100_nm_grains_cm-1": {"50%": 28, "90%": 73}, "percent_of_heat_by_the_lowest_three_branches_in_100_nm_grains": 68, "lattice_thermal_diffusivity_mm2_per_s": 0.38, "isochoric_heat_capacity_MJ_per_m3_K": 1.34, "heat_carriers": {"median_free_path_nm": 11, "median_speed_km_per_s": 1.5, "median_lifetime_ps": 6.4, "percent_of_heat_capacity_that_carries_half_the_heat": 0.73}, "frequency_below_which_heat_is_carried_cm-1": {"50%": 25, "90%": 61}, "percent_of_heat_by_frequency_cm-1": {"0 to 20": 36, "20 to 40": 45, "40 to 60": 9, "60 to 80": 3, "80 to 100": 1, "100 to 120": 2, "over 120": 5}, "percent_of_heat_by_branch": {"1": 19, "2": 23, "3": 30, "4": 5, "5": 3, "6": 1, "7 to 84": 19}, "modes_that_carry_the_most_heat": [{"branch": 3, "at": "q = (1/5, 0, 0)", "equivalent_wavevectors": 6, "frequency_cm-1": 19, "speed_km_per_s": 3.0, "lifetime_ps": 18, "percent_of_heat": 9.3}, {"branch": 2, "at": "q = (1/5, 0, 0)", "equivalent_wavevectors": 6, "frequency_cm-1": 11, "speed_km_per_s": 1.7, "lifetime_ps": 25, "percent_of_heat": 4.5}, {"branch": 3, "at": "q = (1/5, 1/5, 1/3)", "equivalent_wavevectors": 12, "frequency_cm-1": 34, "speed_km_per_s": 2.5, "lifetime_ps": 6.2, "percent_of_heat": 3.3}, {"branch": 1, "at": "q = (1/5, 0, 0)", "equivalent_wavevectors": 6, "frequency_cm-1": 9, "speed_km_per_s": 1.4, "lifetime_ps": 27, "percent_of_heat": 3.2}, {"branch": 3, "at": "q = (1/5, 1/5, 0)", "equivalent_wavevectors": 6, "frequency_cm-1": 32, "speed_km_per_s": 2.8, "lifetime_ps": 8.8, "percent_of_heat": 3.2}, {"branch": 3, "at": "q = (0, 1/5, 1/3)", "equivalent_wavevectors": 6, "frequency_cm-1": 23, "speed_km_per_s": 2.6, "lifetime_ps": 8.9, "percent_of_heat": 3.2}, {"branch": 3, "at": "q = (1/5, 0, 1/3)", "equivalent_wavevectors": 6, "frequency_cm-1": 24, "speed_km_per_s": 2.6, "lifetime_ps": 8.3, "percent_of_heat": 3.0}, {"branch": 2, "at": "q = (0, 1/5, 1/3)", "equivalent_wavevectors": 6, "frequency_cm-1": 15, "speed_km_per_s": 1.7, "lifetime_ps": 15, "percent_of_heat": 2.2}], "heat_capacity_weighted_anharmonic_linewidth_percent_of_frequency": 5.8, "cubic_forces_at_classical_thermal_displacements_percent_of_harmonic": 24, "four_phonon_percent_of_heat_carrying_phonons_scattering": 14, "tunnelling_percent_of_conductivity": 25}, "structure": {"cell": {"a": 12.637, "c": 18.01}, "sites": [["Cs", "18e", 0.3398, 0, 0.25], ["In", "12c", 0, 0, 0.1505], ["Cl", "18e", 0.8456, 0, 0.25], ["Cl", "36f", 0.0036, 0.1733, 0.4117]], "relaxed_in": "r²SCAN+rVV10", "starting_structure": "a measured one from the Crystallography Open Database"}, "ground_state": {"method": "r²SCAN+rVV10", "program": "dft", "energy_above_hull_meV_per_atom": 0, "magnetic_order": "none"}, "notes_on_the_results": {"notes": ["The conductivity would be 13% higher without four-phonon scattering, and unchanged in the relaxation-time approximation.", "Our own correction for the longest sound waves, which phono3py's mesh samples poorly, gives 12% of the conductivity.", "The grains' walls are taken to scatter every phonon. The conductivity in grains includes 0.13 W/(m K) of tunnelling, which was calculated again with the walls' scattering added to the modes' widths. The values by axis within one grain include tunnelling.", "Tunnelling isn't calculated again for the mean values without four-phonon scattering and with one isotope of each element, but is held at 0.13 W/(m K).", "By the fitted force constants, the lowest optical mode at Γ is 38 cm⁻¹, moving the atoms mostly along c, with 39% of its kinetic energy on In, 35% on Cs and 26% on Cl (15% on Cl2 and 11% on Cl1); and the lowest mode of the waves that double the cell, at q = (1/2, 0, 1/2), is 27 cm⁻¹, moving the atoms mostly along c, with 46% of its kinetic energy on Cs, 29% on Cl (19% on Cl2) and 25% on In. Under 40 cm⁻¹ the fit can be off by tens of cm⁻¹, and can hide a weak instability. A mode can be low because its atoms are heavy, so these shares needn't show which atom is held most loosely.", "At 300 K its phonons are strongly damped. Heat then also shifts their frequencies, which is left out, and can change the value by a third or more.", "A separate calculation of its harmonic spectrum, by frozen waves, found no imaginary mode at its own wavevectors."]}, "run_times": {"this_property": ["Drawing of randomly displaced supercells: 2 s on 4 vCPUs (AMD EPYC).", "r²SCAN+rVV10 single point, 54 runs: from 8 s (84 atoms, 1 k-point) to 57 s (140 atoms, 4 k-points) on 16 vCPUs, summing to 19 min.", "r²SCAN DFPT permittivity and Born charges with their ground state (28 atoms, 3×3×3 k-mesh, further k-points of its own for the field's response): 37 s on 16 vCPUs (AMD EPYC).", "phono3py and FourPhonon, phonon Boltzmann transport with three-phonon scattering and randomly sampled four-phonon processes, after a fit of force constants to given forces (28 atoms, 225 three-phonon q-points): 6.6 min on 16 vCPUs (AMD EPYC).", "Together these used 7.1 vCPU-hours."]}}